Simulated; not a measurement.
{"formula": "Li2UPuBr8", "space_group": "P2/m", "property": "effective masses", "method": {"name": "r²SCAN+U without spin–orbit coupling or phonons, as the bare bands' conductivity masses, averaged over each edge's carriers at 300 K", "program": "The DFT code and BoltzTraP2 26.3.1"}, "notes": ["A carrier's mass is the harmonic mean over directions.", "The distance to the next band is the least at one k-point, among the states within 0.1 eV of the edge.", "A density-of-states mass is that of one band with both spins which would hold as many carriers.", "The moments are held in their order, which a real crystal may have lost at 300 K. Another order, even of nearly the same energy, can halve or double a heavy mass.", "Values are capped at 50 mₑ. A heavier mass is only rough, and the interpolation's noise can make it far too light.", "These masses can depend strongly on the U, and with the same U two codes differed by a quarter in one of our tests. Real carriers in such a crystal may hop as small polarons, which are left out.", "In reality an actinide's 5f bands are much changed by spin–orbit coupling and by correlation, which are left out, so the figures for any edge that is made of them are only a rough guide.", "Coordinates of k are in the reciprocal axes of the conventional cell.", "The remaining notes are on the crystal's structure and ground state.", "A partly filled 5f shell has several states in r²SCAN, and a calculation can end in one that is up to 0.1 eV per atom above the lowest, with another gap and another ranking of the magnetic orders.", "The ground state's moments on uranium and plutonium are the spins alone, without the orbital moments that spin–orbit coupling brings. The real moments on uranium and plutonium, and their order, may be quite different, or they may vanish.", "r²SCAN puts the filled 5f levels of plutonium too high and the empty ones too low, so the real gap may be much wider than r²SCAN's, as it was by 1.5 to 2 eV in our tests of three dioxides.", "r²SCAN+U can choose the wrong magnetic order, or give one to a crystal that really has none."], "caution": "Some of these results are doubtful; see the notes after them.", "structure": {"cell": {"a": 6.539, "b": 8.637, "c": 6.803, "beta": 92.83}, "sites": [["Li", "2i", 0, 0.2507, 0], ["U", "1g", 0.5, 0, 0.5], ["Pu", "1h", 0.5, 0.5, 0.5], ["Br", "2m", 0.2176, 0, 0.162], ["Br", "2n", 0.2192, 0.5, 0.1675], ["Br", "4o", 0.2659, 0.2519, 0.6721]], "relaxed_in": "r²SCAN+U (U = 1 eV on uranium)", "starting_structure": "a calculated one from the Alexandria database"}, "values": {"electron_mass_mₑ": "over 50", "electron_masses_by_direction_mₑ": {"along b": 37, "at 14° from c": "over 50", "at 14° from the normal to the bc plane": "over 50"}, "electron_density_of_states_mass_mₑ": 13, "effective_density_of_conduction_states_at_300_K_per_cm3": 1.2e+21, "conduction_bottom_at": "zone-boundary point k = (0, 0.5, 0)", "distance_to_the_next_conduction_band_of_its_spin_eV": 0.15, "distance_to_the_conduction_bottom_of_the_other_spin_eV": 1.72, "hole_mass_mₑ": 44, "hole_masses_by_direction_mₑ": {"along b": 25, "at 8° from the normal to the bc plane": "over 50", "at 8° from c": "over 50"}, "hole_density_of_states_mass_mₑ": 12, "effective_density_of_valence_states_at_300_K_per_cm3": 1.1e+21, "valence_top_at": "zone-boundary point k = (0.5, 0, −0.5)", "distance_to_the_next_valence_band_of_its_spin_eV": 0.0, "distance_to_the_valence_top_of_the_other_spin_eV": 2.04}, "ground_state": {"method": "r²SCAN+U", "program": "dft", "energy_above_hull_meV_per_atom": 52, "magnetic_order": "ferromagnetic"}, "notes_on_the_results": {"notes": ["Electrons, whose edge lies at the zone-boundary point k = (0, 0.5, 0): 37.2 mₑ along b, 140 at 14° from c and 530 at 14° from the normal to the bc plane, with a harmonic mean of 84. Their density-of-states mass, that of one band with both spins which would hold as many carriers as all their valleys do, is 13.0 mₑ. At the edge's own wavevector, the next band of its spin lies 0.33 eV higher. Among the states within 0.1 eV of the edge, that vertical distance falls to about 0.15 eV. The other spin's edge lies about 1.72 eV higher.", "Holes, whose edge lies at the zone-boundary point k = (0.5, 0, −0.5): 24.8 mₑ along b, 62 at 8° from the normal to the bc plane and 83 at 8° from c, with a harmonic mean of 43.8. Their density-of-states mass, that of one band with both spins which would hold as many carriers as all their valleys do, is 12.2 mₑ. At the edge's own wavevector, the next band of its spin lies 0.05 eV lower. Among the states within 0.1 eV of the edge, that vertical distance falls to zero. The other spin's edge lies about 2.04 eV lower.", "The gap of these bands, 0.36 eV, is well under HSE06's, 1.64, so their edges may be other states than the real ones, or have other shapes."], "on_the_method": {"known_error": "We have no test on magnets or on bands as narrow as its electrons' and holes', whose masses depend strongly on the functional and the U, and whose real carriers often hop as small polarons."}}, "run_times": {"this_property": ["r²SCAN+U single point with band energies, 4 runs (12 atoms, 120 k-points, spin-polarised): from 41 s (bands at 48 k-points) to 94 s (bands at 320 k-points) on 16 vCPUs (Intel Xeon), summing to 4.5 min.", "BoltzTraP2, band interpolation and Boltzmann transport (12 atoms, 5 bands, 83 irreducible k-points): 4 s on 4 vCPUs (Intel Xeon).", "Together these used 73 vCPU-minutes."]}}